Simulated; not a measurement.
{"formula": "FeAsO4", "space_group": "Imma", "property": "band gap", "method": {"name": "HSE06, without phonons or spin–orbit coupling", "program": "dft", "known_error": "In our tests on 44 magnetic insulators of 3d metals, HSE06 missed the measured gap, mostly an edge of absorption, by 0.7 eV on average, and was usually too wide."}, "notes": ["Whether the gap is direct is judged in the zone of the magnetic cell, which is twice as large as the crystal's primitive cell and folds its bands.", "Excitations within a partly filled d shell can absorb light far below this gap.", "The remaining notes are on the crystal's structure and ground state.", "A real form can lie above another if it is made at high pressure or temperature. DFT can also misrank two forms, as r²SCAN puts rutile above anatase, and hcp Co above bcc.", "r²SCAN+U can choose the wrong magnetic order, or give one to a crystal that really has none."], "structure": {"cell": {"a": 10.82, "b": 13.55, "c": 6.554}, "sites": [["Fe", "4a", 0, 0, 0], ["Fe", "8g", 0.25, 0.136, 0.25], ["As", "4e", 0, 0.25, 0.0692], ["As", "8g", 0.25, 0.5731, 0.25], ["O", "8h", 0, 0.1447, 0.9373], ["O", "8i", 0.1275, 0.25, 0.2245], ["O", "16j", 0.1361, 0.0156, 0.2093], ["O", "16j", 0.2185, 0.1395, 0.5449]], "relaxed_in": "r²SCAN+U (U = 2.5 eV on Fe)", "starting_structure": "a measured one from the Crystallography Open Database"}, "values": {"band_gap_eV": 3.59, "gap_type": "indirect, but nearly direct", "least_direct_gap_eV": 3.61, "sizes_of_the_largest_moments_within_atomic_spheres_μB": {"Fe": 4.08}}, "measured": ["Measured on FeAsO4 (P21/c): ordered moment 4.01 μB (for Fe, 4.2 K, time-of-flight neutron powder diffraction)."], "ground_state": {"method": "r²SCAN+U", "program": "dft", "energy_above_hull_meV_per_atom": 13, "band_gap_eV": 2.55, "magnetic_order": "antiferromagnetic"}, "notes_on_the_results": {"notes": ["The remaining notes are on the crystal's structure and ground state.", "The crystal lies 13 meV per atom above another structure of this formula, one from our own calculations in space group Pbcn."]}, "run_times": {"this_property": ["HSE06 single point with band energies (72 atoms, 4 k-points, bands at 8 k-points, spin-polarised): 4.1 min on 32 vCPUs (AMD EPYC)."]}}